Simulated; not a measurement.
{"material": "amorphous Si₆₀B₂₉Sr₁₁ oxide", "family": "silicate glasses and oxynitrides", "design": {"base": "Si", "second": "B", "second_percent": 29, "third": "Sr", "third_percent": 11, "fourth": null, "fourth_percent": 0, "nitrogen": 0}, "nominal_atomic_percent": {"B": 10.56, "O": 63.57, "Si": 21.86, "Sr": 4.01}, "method": "One cell of this glass, which learned potentials quenched from the melt and DFT then relaxed. One cell's values scatter about the glass's. Springs kept the hot anions from pairing. So fast a quench leaves more disorder than a real glass has, and the composition may really crystallise or unmix. VASP then calculated the cells in r²SCAN+rVV10 at one k-point, without spin. A cell counts as relaxed if no force is over 0.15 eV/Å. A learned potential proposes how the ions follow a strain or a field, and directions in which it slides are pinned. That can leave one cell's modulus a fifth too high. The moduli are Voigt's averages, an upper bound. Neighbours are counted within 1.32 times the cation's usual distance to its three nearest anions, and their means are over the cations. The mean bond length averages each kind of bond's median. The formation energy is from the elements' crystals and molecules, whose runs had their own cutoff and k-meshes, with no correction. The electrons' responses are plain r²SCAN's. The spectrum is of independent electrons on a finer mesh, with the empty bands raised by HSE06's shift. Tauc's line is fitted where α is 30,000 to 200,000 per cm, and no gap is given where it ends well below the cells' lowest transitions. The index is at 633 nm, from ε∞ in a finite field, with that spectrum's dispersion.", "check_against_measurements": {"summary": "Against measurements on dense films and bulk glasses of oxides and oxynitrides, this method's mean error, and its root-mean-square error in a change, were: density 1% low and 5% (45 cases); Young's modulus 18% low and 21% (29 cases); index 1% high and 3% (34 cases); dielectric constant κ 3% low and 37% (76 cases); Tauc gap 13% low and 23% (31 cases, and 1 with no value). Over amorphous materials of all sorts, they were 1% high and 2% for 50 bond lengths, and 1% high and 13% for 53 coordination numbers. No formation energy or thermal conductivity was compared.", "properties": {"density": {"bar": "met", "least_change_taken_as_resolved": "12%"}, "Young's modulus": {"bar": "missed, with an error in a change of 21% (23% among films), against a bar of 11% and 64% for predicting no change", "least_change_taken_as_resolved": "26%"}, "refractive index": {"bar": "missed, with an error in a change of 4.1% among films, against a bar of 3.5% and 19% for predicting no change", "least_change_taken_as_resolved": "7%"}, "dielectric constant κ": {"bar": "missed, with an error in a change of 37% (45% among films), against a bar of 15% and 90% for predicting no change", "least_change_taken_as_resolved": "45%"}, "Tauc gap": {"bar": "missed, with an error in a change of 23%, against a bar of 9% and 39% for predicting no change", "least_change_taken_as_resolved": "26%"}, "mean bond length": {"bar": "missed, with an error in a change of 2.7% among films, against a bar of 2% and 22% for predicting no change", "least_change_taken_as_resolved": "4%"}, "mean coordination number": {"bar": "missed, with an error in a change of 13% (15% among films), against a bar of 10% and 69% for predicting no change", "least_change_taken_as_resolved": "17%"}}}, "atoms_in_the_cell": {"B": 10, "O": 61, "Si": 21, "Sr": 4}, "density_g_per_cm3": 2.539, "youngs_modulus_gpa": 55.575, "mean_coordination": 4.143, "mean_bond_length_angstrom": 1.777, "formation_energy_ev_per_atom": -2.882, "static_dielectric_constant": 4.898, "refractive_index": 1.518, "tauc_gap_ev": 7.071, "bulk_modulus_gpa": 30.789, "shear_modulus_gpa": 23.173, "electronic_dielectric_constant": 2.276, "hse06_gap_between_levels_at_gamma_ev": 5.714, "failures": [], "structure_from_the_learned_potential": {"cubic_cell_side_angstrom": 11.018, "positions_angstrom": {"B": [[5.046, 10.415, 8.817], [6.187, 9.348, 2.202], [5.882, 2.741, 3.416], [4.658, 7.366, 6.992], [9.683, 9.249, 10.228], [5.811, 4.46, 1.396], [2.463, 8.134, 3.426], [5.629, 0.953, 4.952], [9.445, 1.152, 1.221], [7.808, 1.816, 4.51]], "O": [[5.854, 6.738, 6.751], [4.897, 10.912, 5.343], [1.112, 5.32, 5.577], [3.118, 0.936, 2.47], [5.043, 1.992, 4.247], [5.19, 5.584, 2.008], [1.212, 3.63, 3.524], [6.641, 9.356, 0.827], [6.943, 1.125, 5.393], [3.991, 0.345, 8.57], [7.065, 8.39, 9.352], [5.331, 3.258, 2.285], [6.86, 8.929, 5.387], [9.119, 1.61, 4.528], [7.228, 2.712, 3.641], [2.585, 5.424, 9.592], [5.219, 4.181, 0.054], [4.247, 7.547, 0.529], [3.815, 6.861, 7.905], [3.229, 7.067, 2.969], [1.011, 10.449, 1.962], [6.154, 10.489, 2.84], [9.245, 3.169, 7.185], [1.174, 3.443, 10.53], [7.266, 4.435, 1.309], [8.631, 10.186, 10.193], [8.286, 1.913, 1.079], [1.218, 6.91, 7.777], [5.347, 2.406, 8.988], [1.216, 8.01, 4.011], [2.357, 8.059, 9.878], [5.895, 10.202, 7.597], [4.386, 8.503, 6.283], [7.945, 6.256, 8.408], [2.857, 2.879, 8.561], [9.444, 7.674, 4.74], [9.839, 4.227, 4.821], [9.954, 5.743, 6.911], [0.828, 2.319, 6.673], [2.987, 9.39, 3.236], [10.708, 9.464, 0.041], [0.41, 0.223, 4.735], [9.786, 0.72, 6.941], [9.428, 10.969, 1.842], [3.282, 9.978, 0.667], [10.879, 5.986, 3.282], [8.663, 8.482, 7.133], [10.631, 1.6, 0.662], [6.183, 10.943, 9.805], [5.713, 8.124, 2.643], [0.737, 4.432, 8.136], [10.437, 2.037, 9.108], [10.222, 8.497, 2.412], [9.666, 3.886, 0.013], [7.537, 4.82, 6.28], [3.56, 1.788, 10.84], [7.437, 3.227, 9.997], [9.041, 10.152, 5.074], [5.861, 4.795, 8.474], [4.587, 9.233, 9.476], [9.644, 8.106, 9.487]], "Si": [[10.609, 9.849, 1.619], [0.537, 5.638, 7.051], [2.479, 6.868, 8.804], [3.841, 1.781, 9.291], [6.783, 5.643, 7.472], [9.139, 4.499, 6.241], [10.522, 2.125, 7.448], [5.914, 3.752, 9.688], [5.566, 9.605, 6.107], [7.063, 9.659, 10.344], [10.696, 7.555, 3.651], [2.605, 10.497, 2.102], [10.721, 2.747, 10.534], [8.349, 7.8, 8.551], [8.166, 3.446, 0.437], [9.991, 0.405, 5.288], [3.615, 8.749, 10.665], [0.3, 4.719, 4.24], [8.488, 8.75, 5.544], [1.899, 4.023, 9.159], [4.625, 7.088, 2.049]], "Sr": [[7.534, 1.163, 8.068], [2.725, 3.249, 1.603], [5.394, 0.871, 1.105], [2.194, 1.627, 4.89]]}}, "structure_relaxed_by_dft": {"cubic_cell_side_angstrom": 10.98, "positions_angstrom": {"B": [[5.026, 10.37, 8.777], [6.179, 9.36, 2.238], [5.879, 2.747, 3.402], [4.619, 7.344, 6.95], [9.659, 9.21, 10.183], [5.801, 4.467, 1.397], [2.453, 8.108, 3.445], [5.62, 0.942, 4.919], [9.403, 1.149, 1.216], [7.806, 1.801, 4.488]], "O": [[5.819, 6.718, 6.708], [4.866, 10.881, 5.321], [1.098, 5.309, 5.556], [3.125, 0.95, 2.476], [5.038, 1.997, 4.23], [5.199, 5.589, 2.02], [1.226, 3.597, 3.518], [6.63, 9.375, 0.855], [6.936, 1.107, 5.368], [3.97, 0.338, 8.513], [7.032, 8.341, 9.36], [5.323, 3.262, 2.272], [6.823, 8.897, 5.342], [9.118, 1.591, 4.506], [7.227, 2.711, 3.626], [2.572, 5.414, 9.564], [5.197, 4.187, 0.052], [4.234, 7.531, 0.546], [3.786, 6.851, 7.879], [3.226, 7.045, 2.989], [1.008, 10.434, 1.955], [6.154, 10.508, 2.875], [9.2, 3.135, 7.145], [1.189, 3.413, 10.49], [7.257, 4.446, 1.3], [8.608, 10.155, 10.135], [8.247, 1.914, 1.053], [1.194, 6.9, 7.754], [5.337, 2.378, 8.975], [1.21, 7.975, 4.034], [2.327, 8.045, 9.862], [5.879, 10.146, 7.563], [4.34, 8.477, 6.233], [7.888, 6.209, 8.388], [2.862, 2.879, 8.513], [9.406, 7.615, 4.731], [9.802, 4.203, 4.791], [9.896, 5.717, 6.888], [0.831, 2.315, 6.634], [2.972, 9.368, 3.243], [10.674, 9.426, 0.047], [0.436, 0.189, 4.705], [9.769, 0.69, 6.912], [9.379, 10.929, 1.843], [3.282, 9.958, 0.679], [10.85, 5.952, 3.252], [8.597, 8.44, 7.111], [10.596, 1.594, 0.668], [6.15, 10.905, 9.769], [5.695, 8.132, 2.663], [0.723, 4.415, 8.11], [10.399, 2.022, 9.074], [10.199, 8.465, 2.413], [9.653, 3.891, 0.008], [7.492, 4.79, 6.237], [3.534, 1.776, 10.801], [7.421, 3.252, 9.943], [9.02, 10.094, 5.046], [5.796, 4.759, 8.409], [4.56, 9.195, 9.441], [9.611, 8.058, 9.452]], "Si": [[10.572, 9.819, 1.622], [0.519, 5.625, 7.03], [2.455, 6.859, 8.78], [3.822, 1.766, 9.251], [6.733, 5.612, 7.426], [9.093, 4.47, 6.208], [10.49, 2.103, 7.415], [5.885, 3.747, 9.646], [5.533, 9.567, 6.07], [7.041, 9.633, 10.323], [10.661, 7.515, 3.647], [2.599, 10.476, 2.108], [10.693, 2.734, 10.497], [8.304, 7.752, 8.532], [8.15, 3.456, 0.424], [9.979, 0.377, 5.261], [3.597, 8.724, 10.638], [0.304, 4.689, 4.22], [8.446, 8.701, 5.517], [1.898, 4.013, 9.124], [4.617, 7.082, 2.066]], "Sr": [[7.515, 1.146, 8.035], [2.724, 3.241, 1.601], [5.385, 0.883, 1.097], [2.222, 1.594, 4.881]]}}, "run_times": ["melt and quench on the learned potential PET-MAD-S 1.6 (with VASP's single points, to correct its pressure), 6 runs (96 to 104 atoms): 6,778 to 15,540 s each on 4 vCPUs (AMD EPYC).", "r²SCAN+rVV10 relaxation in VASP, 6 runs (96 to 104 atoms): 250 to 1,579 s each on 16 vCPUs (AMD EPYC, Intel Xeon).", "r²SCAN response to a field in VASP, 4 runs (96 to 104 atoms): 761 to 1,957 s each on 16 vCPUs (AMD EPYC, Intel Xeon).", "r²SCAN response to a field in VASP (again, by damped steps, as the Born charges had missed their sum rule), 3 runs (96 to 99 atoms): 1,104 to 2,058 s each on 16 vCPUs (AMD EPYC, Intel Xeon).", "r²SCAN+rVV10 force constants in VASP, 4 runs (96 to 104 atoms): 449 to 622 s each on 16 vCPUs (AMD EPYC, Intel Xeon).", "r²SCAN+rVV10 elastic constants in VASP, 6 runs (96 to 104 atoms): 616 to 1,797 s each on 16 vCPUs (AMD EPYC, Intel Xeon).", "HSE06 levels in VASP, 4 runs (96 to 104 atoms): 88 to 284 s each on 16 vCPUs (AMD EPYC, Intel Xeon).", "r²SCAN optical spectrum in VASP, 4 runs (96 to 104 atoms): 448 to 864 s each on 16 vCPUs (AMD EPYC, Intel Xeon)."]}